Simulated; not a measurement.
{"formula": "ZnGeAs2", "space_group": "I-42d", "property": "point defect", "of": {"defect": "Ge on Zn's site"}, "method": {"name": "DD-RSH-CAM supercell at one k-point, with the atoms held where r²SCAN left them after a search in PBEsol, and corrected for its size", "program": "VASP 6.6.1, with our DFT code for the band gap and the permittivities, and pydefect 0.10.1 for the correction", "known_error": "This sort of defect wasn't checked systematically, but donors' levels deeper than 0.1 eV were 0.4 eV from measured ones on average, and anion vacancies' 0.2 eV."}, "notes": ["Charges from +2 to −4 were calculated, in a supercell of 48 atoms whose images lie 10.6 Å apart. There, at one k-point, VASP relaxed 25 defect structures with PBEsol, and then, with r²SCAN, the best at each charge that the defect held. A relaxation stops, often at its first step in the second functional, once it is predicted to gain under 4 meV more in the first or 8 meV in the second, and that gain is counted. One that runs out of steps may have up to 50 meV left. The size correction (after Kumagai and Oba) uses a static permittivity of 15.0 to 15.5 by axis.", "Only the nearest neighbours are listed, so longer bonds may be left out."], "caution": "Some of these results are doubtful; see the notes after them.", "structure": {"cell": {"a": 5.672, "c": 11.203}, "sites": [["Zn", "4a", 0, 0, 0], ["Ge", "4b", 0, 0, 0.5], ["As", "8d", 0.2509, 0.25, 0.125]], "relaxed_in": "r²SCAN", "starting_structure": "a measured one from the Crystallography Open Database"}, "values": {"host_band_gap_eV": 1.17, "stable_charges": [2, 1, 0], "transition_levels": [{"charges": "+2/+1", "above_valence_band_eV": 0.87, "below_conduction_band_eV": 0.31}, {"charges": "+1/0", "above_valence_band_eV": 1.08, "below_conduction_band_eV": 0.09}]}, "ground_state": {"method": "r²SCAN", "program": "our DFT code", "energy_above_hull_meV_per_atom": 0, "magnetic_order": "none"}, "notes_on_the_results": {"notes": ["VASP then ran DD-RSH-CAM on three of the defect's structures and on the perfect cell, with the atoms held. Those are the states that were stable in r²SCAN or might become so, and the hybrid hasn't tested any other charge. The valence-band top is the perfect cell's highest level, moved by r²SCAN's step from its k-point to the true top, and the gap of 1.2 eV is DD-RSH-CAM's by our DFT code. DD-RSH-CAM's share of exact exchange falls from 100% at short range to 7% at long range, which is the inverse of the crystal's electronic permittivity, and is half way between at 0.4 Å.", "As the Fermi level rises through the gap, the defect's charge goes from +2 to +1, then 0. (+2/+1) lies 0.87 eV above the valence-band top and 0.31 eV below the conduction-band bottom. (+1/0) lies 1.08 eV above the valence-band top and 0.09 eV below the conduction-band bottom. No negative state was found to be stable in the gap.", "Counting from the valence-band top, the study from r²SCAN's energies, in HSE06's gap of 1.0 eV, has (+2/+1) at 0.74 eV; (+1/0) at 0.98 eV. That puts (+2/+1) 0.29 eV and (+1/0) 0.05 eV below HSE06's conduction-band bottom.", "At a charge of +2, it has 4 As at 2.47 Å, where Zn had 4 As at 2.45 Å. At a charge of +1, with one unpaired electron and 51% of the atoms' spin on one Ge and two As, it has 4 As at 2.53 Å, where Zn had 4 As at 2.45 Å. At a charge of 0, it has 3 As at 2.47 to 2.51 Å and 1 Zn at 2.94 Å, where Zn had 4 As at 2.45 Å, and lies 1.4 Å off the site.", "The charge +1 is stable by only 0.11 eV, which is within this method's error, so it may not be stable at all.", "The remaining notes are on the crystal's structure and ground state.", "Only estimates put some other structures of this formula higher, so one may still be lower. They rest partly on a stored DFT result in our DFT code's r²SCAN+rVV10, shifted by a fit to the scale of our DFT code's r²SCAN, and partly on a structure that a learned potential relaxed, and DFT didn't.", "At its size, the gap in r²SCAN is typically 20 to 40% too narrow, by our tests, and can be under half the real one."]}, "run_times": {"this_property": ["Our DFT code, r²SCAN DFPT permittivity and Born charges with their ground state (8 atoms, 200 k-points, 4,320-point k-mesh for the field's response in a reduced basis): 23 min on 32 vCPUs (Intel Xeon).", "Our DFT code, RPA@r²SCAN dielectric matrix at one q-point with its ground state (8 atoms, 4 k-points, 752 empty bands, 150 eV screening cutoff): 27 s on 16 vCPUs (Intel Xeon).", "Our DFT code, DD-RSH-CAM single point (8 atoms, 75 k-points): 22 s on 16 vCPUs (AMD EPYC).", "Our DFT code, DD-RSH-CAM's screened stand-in single point with band energies (8 atoms, 75 k-points, bands at 2 k-points): 39 s on 16 vCPUs (AMD EPYC).", "Our DFT code, r²SCAN single point (8 atoms, 75 k-points): 9 s on 4 vCPUs (AMD EPYC).", "Our DFT code, HSE06 single point with band energies (8 atoms, 75 k-points, bands at 2 k-points): 41 s on 16 vCPUs (AMD EPYC).", "Our DFT code, r²SCAN single point with band energies (8 atoms, 5×5×5 k-mesh, bands at 4 k-points): 22 s on 4 vCPUs (AMD EPYC).", "Our DFT code, r²SCAN DFPT Γ-point phonons, permittivity and Born charges with their ground state (8 atoms, 200 k-points, 4,320-point k-mesh for the field's response in a reduced basis): 29 min on 32 vCPUs (Intel Xeon).", "pydefect, finite-size charge corrections, 28 runs: 2 to 3 s each on 4 vCPUs, summing to 61 s.", "Its runs, timed or not, include those on the perfect crystal, and the semilocal search for the defect's structures."]}}